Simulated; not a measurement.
{"formula": "MnPdAu2", "space_group": "P4/mmm", "property": "magnetocrystalline anisotropy and orbital moments", "method": {"name": "r²SCAN with spin–orbit coupling, in the projected form, by second variation, summed by tetrahedra", "program": "dft", "known_error": "On 20 ferromagnetic metals in our tests, given their measured structures and orders, it had the measured easy direction for 16 and the anisotropy constant within a factor of two for 10, but another order can reverse its sign. r²SCAN has no unique form for spins that can tilt. On 60 random magnets with small cells, in the DFT code but with smearing, older PAW data and coarser k-meshes, the spin–orbit part in its multicollinear form, which we trust less, differed from the projected form's by a median of 21%, and had the other sign for 6. In the projected form, second variation came within 10% of self-consistent runs for 56 of the 58 of those that had both."}, "notes": ["With so heavy an element, second variation can be a third off a self-consistent result.", "The anisotropy is for 0 K, and includes the dipolar energy. We haven't tested the orbital moments against measurements.", "The remaining notes are on the crystal's structure and ground state.", "r²SCAN can give a metal moments that are too large, or that the real one lacks, and can choose the wrong order."], "values": {"anisotropy_constant_MJ_per_m3": -6.78, "anisotropy_energy_meV_per_magnetic_atom": -2.8, "easy_plane_at_right_angles_to": "c", "direction_is_clear_of_the_k_point_error": true, "field_that_turns_it_out_of_the_plane_T": 21, "spin_magnetisation_T": 0.81, "orbital_moments_μB": {"spins along c": {"Mn": 0.007, "Pd": 0.014, "Au": 0.018}, "spins along a": {"Mn": 0.009, "Pd": 0.002, "Au": 0.027}}}, "structure": {"cell": {"a": 3.409, "c": 5.63}, "sites": [["Mn", "1a", 0, 0, 0], ["Pd", "1b", 0, 0, 0.5], ["Au", "2h", 0.5, 0.5, 0.2463]], "relaxed_in": "r²SCAN", "starting_structure": "a calculated one from the Alexandria database"}, "ground_state": {"method": "r²SCAN", "program": "dft", "energy_above_hull_meV_per_atom": 51, "magnetic_order": "ferromagnetic"}, "notes_on_the_results": {"notes": ["Spin–orbit coupling is added to the collinear state by second variation. In r²SCAN the spin moments within atomic spheres are Mn 4.24, Pd 0.08, Au 0.08 μB.", "The spins lie in the plane at right angles to c. Along c they cost 2.77 meV per magnetic atom more, so K = −6.78 MJ/m³, to within about 0.24 from the k-points and how they are summed.", "In meV per magnetic atom, the energy along a less that along c is made of −2.67 from spin–orbit coupling in second variation with smearing, −0.04 from removing the smearing and −0.06 from the dipolar fields between the atoms (without a sample's shape). Half the change in each element's spin–orbit energy is Mn −0.24, Pd −0.04, Au −2.00. That splits what two elements cause together equally between them, and would add up to the first part if second order were exact.", "Orbital moments are means over a site's atoms, projected on orthogonalised (Löwdin) atomic orbitals, in second variation, and positive where parallel to the atom's spin.", "As a magnet it has no easy axis, and so no magnetic hardness.", "The dipolar part is summed over the spin density of the run without spin–orbit coupling. It leaves out each atom's field on itself, taking an atom to be all the points that lie nearest to it.", "In its projected form, r²SCAN sees the spin density only along the direction that is being tested, so a tilt of the spins away from that direction has no exchange field.", "The finest k-mesh has 4,608 points. The directions' energies are summed on it by tetrahedra, which have no smearing but converge more slowly with the k-mesh. The density, the spin and orbital moments and the elements' shares have a Gaussian smearing of 0.1 eV. The PAW data and the cutoff, of 528 eV, are the defaults of the DFT code.", "The remaining notes are on the crystal's structure and ground state.", "The crystal lies 51 meV per atom above another structure of this formula, one from OQMD in space group I-4m2."]}, "run_times": {"this_property": ["r²SCAN single point (4 atoms, 576 k-points, spin-polarised): 14 s on 4 vCPUs (Intel Xeon).", "NumPy and SciPy, dipolar sum over the spin density: 1 s on 4 vCPUs (Intel Xeon).", "r²SCAN single point with force-theorem magnetic anisotropy, continued from the converged state (4 atoms, 576 k-points, 4,608-point k-mesh for the non-self-consistent bands, spin-polarised): 96 s on 4 vCPUs (Intel Xeon).", "Together these used 7.4 vCPU-minutes."]}}